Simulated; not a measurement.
{"formula": "HfZr3O8", "space_group": "I-42m", "property": "a calculation that gave no result", "of": {"calculation": "a search for hops in a learned potential", "settings": {"ion": "O", "by": "interstitial"}}, "method": {"name": "a search for hops in a learned potential, for the crystal as relaxed in r²SCAN", "program": "UPET 0.3.1, and the DFT code"}, "notes": ["The remaining notes are on the crystal's structure and ground state.", "The gap in r²SCAN is typically 20 to 30% too narrow, by our tests."], "structure": {"cell": {"a": 5.084, "c": 10.444}, "sites": [["Hf", "2a", 0, 0, 0], ["Zr", "2b", 0, 0, 0.5], ["Zr", "4d", 0, 0.5, 0.25], ["O", "8i", 0.2487, 0.2487, 0.098], ["O", "8i", 0.2501, 0.2501, 0.8487]], "relaxed_in": "r²SCAN", "starting_structure": "an ordered model of a disordered alloy, made by putting other elements into a structure from the Materials Project or the Crystallography Open Database and relaxing it with the learned potential PET-OMat"}, "ground_state": {"method": "r²SCAN", "program": "dft", "energy_above_hull_meV_per_atom": 32, "magnetic_order": "none"}, "notes_on_the_results": {"notes": ["No barrier is given for interstitial O, since the search in the learned potential failed to reach the saddle of a hop that may decide the barrier, and a second search, in PET-OMat, gave no sound path either. So DFT had no sound path to calculate. The search ran in the learned potential PET-MAD, in a supercell of 96 atoms that repeats every 10.2 Å, with the crystal's lattice held. The interstitial and its saddles were then relaxed again in a cell of 192 atoms (12.7 Å), whose energies are given. The potential has no notion of charge. The interstitial can rest in several forms. Form A is a pair of O atoms 2.24 Å apart that share one O2 site. Form B, which is as low, is at (0.23, 0.45, 0.10), with 2 Zr at 2.04 to 2.14 Å and 1 O at 1.45 Å. Form C, which is 0.02 eV higher, is at (0.27, 0.44, 0.35), with 1 Zr at 2.04 Å, 1 Hf at 2.13 Å and 1 O at 1.45 Å. Form D, which is 0.03 eV higher, is at (0.05, 0.23, 0.35), with 2 Zr at 2.04 to 2.13 Å and 1 O at 1.45 Å. Energies are counted from the interstitial's lowest form. The interstitial's lowest hops are one from form A to form B, in which 3 atoms move together, by 1.02, 1.01 and 0.75 Å, with its saddle at 0.03 eV; one from form C to form D, in which 2 atoms move together, by 1.01 and 0.98 Å, at 0.05 eV; one from form A to form A, in which 4 atoms move together, by 1.02, 1.02, 0.75 and 0.75 Å, at 0.05 eV; one from form B to form B, in which 2 atoms move together, by 1.01 and 1.01 Å, at 0.13 eV; one from form B to form C, in which 2 atoms move together, by 2.67 and 1.01 Å, at 0.52 eV in the smaller cell. A saddle that is given only for the smaller cell couldn't be followed into the larger. Of 40 candidate hops, 7 were followed to a saddle. As the potential relaxes them, without DFT, the hops that it followed to a saddle cross the crystal along ⟨110⟩ at 0.56 eV, which is at best an upper limit. That figure doesn't count as a value. Halfway along, and roughly relaxed by the potential in the smaller cell, 2 hops whose saddles weren't reached lie at 0.10 eV and 0.11 eV. The search broke down there, so that is no result. One of their bands had its highest image at 12.46 eV when given up, which is no result either. The search was then repeated with PET-OMat as the potential. As the potential relaxes them, without DFT, the hops that it followed to a saddle cross the crystal along a, or along a like direction in a separate row at 0.13 eV, which is at best an upper limit. That figure doesn't count as a value. Halfway along, and roughly relaxed by the potential in the smaller cell, 3 hops whose saddles weren't reached lie at 0.10 eV, 0.13 eV and 0.14 eV. The search broke down there, so that is no result. 2 of their bands had their highest images at 32.15 eV and 18.79 eV when given up, which is no result either. Every barrier, place, length and energy here, but the perfect crystal's, comes from structures that the learned potential relaxed and DFT didn't. Fixed settings of the search for hops, unless a run says otherwise: BFGS relaxes the defect's forms to 0.015 eV/Å or for 150 steps, whichever comes first. A band starts with 5 to 9 images between its ends, and has springs of 1 eV/Å² and the improved tangent. FIRE moves it to 0.3 eV/Å or for 25 steps, and then, with its top image climbing and looser limits for the others, to 0.04 eV/Å or for 80 steps. A band that passes a resting place is split there. A top image that hasn't settled is then moved on its own, by BFGS. A hop is given up if its ends relax to other places, if over 0.12 eV/Å is left on its top image, or if an atom jumps over 2.2 Å between images. In a larger cell BFGS relaxes each form and saddle to 0.01 eV/Å or for 110 steps, with a saddle kept from moving along its band. Any band still running 120 minutes into the search is stopped, and so is any relaxation at 180 minutes. Within one search, any second potential only recalculates the energies, with no atom moved, and its figures aren't given here."]}, "run_times": {"this_calculation": ["The learned potential PET-MAD, relaxations and nudged elastic bands for an interstitial's hops (97 atoms, at least 7 paths, minima and saddles relaxed again with 193 atoms): 90 min on 16 vCPUs (Intel Xeon).", "The learned potential PET-OMat, relaxations and nudged elastic bands for an interstitial's hops (97 atoms, at least 7 paths, minima and saddles relaxed again with 193 atoms): 42 min on 16 vCPUs (Intel Xeon).", "Together these used 35 vCPU-hours."]}}